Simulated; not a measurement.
{"formula": "Ca2Bi2O5", "space_group": "P2_1/c", "property": "effective masses", "method": {"name": "r²SCAN without spin–orbit coupling or phonons, as the bare bands' conductivity masses, averaged over each edge's carriers at 300 K", "program": "The DFT code and BoltzTraP2 26.3.1", "known_error": "In our tests against HSE06 with spin–orbit coupling, r²SCAN's mean masses were 8% off for the electrons of 12 semiconductors and 13% off for the holes of nine, which were mostly too light."}, "notes": ["A carrier's mass is the harmonic mean over directions.", "The distance to the next band is the least at one k-point, among the states within 0.1 eV of the edge.", "Spin–orbit coupling on its heavy atoms can change the masses markedly.", "The remaining notes are on the crystal's structure and ground state.", "With spin–orbit coupling a gap in r²SCAN is usually too narrow, so it needn't be nearer the real one than the gap without."], "values": {"electron_mass_mₑ": 1.0, "electron_masses_by_direction_mₑ": {"at 3° from c": 0.45, "along b": 1.4, "at 3° from the normal to the bc plane": 19}, "electron_density_of_states_mass_mₑ": 1.8, "effective_density_of_conduction_states_at_300_K_per_cm3": 6.2e+19, "conduction_bottom_at": "Γ", "distance_to_the_next_conduction_band_eV": 1.0, "hole_mass_mₑ": 1.0, "hole_masses_by_direction_mₑ": {"at 6° from c": 0.78, "along b": 0.92, "at 6° from the normal to the bc plane": 1.6}, "hole_density_of_states_mass_mₑ": 1.1, "effective_density_of_valence_states_at_300_K_per_cm3": 2.7e+19, "valence_top_at": "Γ", "distance_to_the_next_valence_band_eV": 0.0}, "structure": {"cell": {"a": 7.034, "b": 6.665, "c": 6.243, "beta": 104.15}, "sites": [["Ca", "4e", 0.3892, 0.0811, 0.2093], ["Bi", "4e", 0.1235, 0.6187, 0.2297], ["O", "2a", 0, 0, 0], ["O", "4e", 0.3104, 0.6779, 0.9396], ["O", "4e", 0.3339, 0.1041, 0.8197]], "relaxed_in": "r²SCAN", "starting_structure": "a guess, made by putting other elements into another crystal's structure, and relaxing or resizing it with learned potentials"}, "ground_state": {"method": "r²SCAN", "program": "dft", "energy_above_hull_meV_per_atom": 51, "magnetic_order": "none"}, "notes_on_the_results": {"notes": ["The remaining notes are on the crystal's structure and ground state.", "Another structure of this formula, one from the Materials Project in space group P-1, lies 44 meV per atom below the crystal.", "Without spin–orbit coupling, a wide gap in r²SCAN of an oxide of Bi is typically within about 10% of the measured edge of absorption."]}, "run_times": {"this_property": ["r²SCAN single point with band energies, 6 runs (18 atoms, 36 k-points): from 10 s (bands at 63 k-points) to 21 s (bands at 320 k-points) on 16 vCPUs (AMD EPYC), summing to 91 s.", "BoltzTraP2, band interpolation and Boltzmann transport (18 atoms, 4 bands, 666 irreducible k-points): 27 s on 4 vCPUs (AMD EPYC).", "Together these used 26 vCPU-minutes."]}}